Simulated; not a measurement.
{"formula": "Ba4Ge3S9Cl2", "space_group": "P6_3", "property": "relaxed structure and ground state", "method": {"name": "PBE", "program": "VASP 6.6.1", "in_general": "The crystal is relaxed with density functional theory in VASP, a plane-wave PAW code, using PBE, a GGA functional, with spin. DFT starts from a learned potential's guess (PET-MAD or PET-OMat) where that lies near the starting structure, and from the starting structure too where the guess goes far. A few collinear magnetic orders are tried wherever a moment survives, and the relaxation keeps the starting symmetry unless such an order lowers it. All this is at 0 K, for perfectly ordered crystals, without zero-point energy, spin–orbit coupling, a Hubbard U or long-range dispersion forces. VASP gives the energies, forces and stresses, and our own optimiser moves the atoms and the cell, with the stress corrected for the finite cutoff."}, "structure": {"cell": {"a": 9.988, "c": 12.225}, "sites": [["Ba", "2b", "1/3", "2/3", 0], ["Ba", "6c", 0.0792, 0.3297, 0.6808], ["Ge", "6c", 0.1137, 0.4496, 0.3453], ["S", "6c", 0.0684, 0.7423, 0.9378], ["S", "6c", 0.0799, 0.4229, 0.1678], ["S", "6c", 0.1184, 0.6691, 0.4061], ["Cl", "2a", 0, 0, 0.2058], ["Cl", "2b", "1/3", "2/3", 0.7392]], "relaxed_in": "PBE", "starting_structure": "a measured one from the Crystallography Open Database", "before_relaxation": {"space_group": "P6_3", "cell": {"a": 9.82, "c": 12.054}, "sites": [["Ba", "2b", "1/3", "2/3", 0], ["Ba", "6c", 0.0785, 0.329, 0.6831], ["Ge", "6c", 0.1159, 0.4481, 0.3511], ["S", "6c", 0.0699, 0.7499, 0.9385], ["S", "6c", 0.0866, 0.4256, 0.173], ["S", "6c", 0.1166, 0.6652, 0.4149], ["Cl", "2a", 0, 0, 0.2071], ["Cl", "2b", "1/3", "2/3", 0.7396]]}}, "values": {"volume_Å3_per_atom": 29.34, "density_g_per_cm3": 3.54, "formation_energy_eV_per_atom": -1.403, "band_gap_eV": 2.53, "least_direct_gap_eV": 2.59, "magnetic_order": "none"}, "measured": ["Measured at an unlisted temperature: a = 9.820 Å and c = 12.054 Å (Liu et al., Dalton Transactions, 2017; COD 7041862). The relaxed volume is 4.9% larger. In the measured cell, the relaxed fractional coordinates put every atom within 0.08 Å of its measured place."], "notes_on_the_results": {"notes": ["Relaxed Ba₄Ge₃S₉Cl₂: space group P6_3, 36 atoms in the primitive cell, 29.34 Å³ per atom, 3.54 g/cm³", "Neighbours: Ba1 has 6 S (3 at 3.19 and 3 at 3.22 Å) and 1 Cl at 3.19 Å. Ba2 has 2 Cl at 2.99 and 3.12 Å and 7 S at 3.23 to 4.00 Å [1 more S at 4.65 Å]. Ge has 4 S (2 at 2.19 and 2 at 2.29 Å) [GeS₄ tetrahedron, angles 102 to 114°]. S1 has 1 Ge at 2.19 Å and 3 Ba (1 at 3.19, 1 at 3.23 and 1 at 3.62 Å). S2 has 1 Ge at 2.19 Å and 4 Ba at 3.22 to 3.68 Å. S3 has 2 Ge at 2.29 Å (111° apart) and 2 Ba at 3.39 and 4.00 Å. Cl1 has 3 Ba at 2.99 Å. Cl2 has 4 Ba (3 at 3.12 and 1 at 3.19 Å). The shortest Ge–Ge distance is 3.78 Å.", "Formation energy: −1.403 eV per atom, from bcc Ba (space group Im-3m), Ge (space group Fd-3m), orthorhombic S₈ (space group Fddd) and Cl₂ molecules.", "Magnetism: no moments survive from a start with parallel spins.", "Band gap (PBE): 2.53 eV, indirect, from M to Γ. The least direct gap is 2.59 eV, at Γ."]}, "run_times": {"this_calculation": ["The learned potential PET-MAD, first guess at the structure, which DFT may not use (36 atoms): 14 s on 4 vCPUs (AMD EPYC).", "VASP, PBE single point, 2 runs (36 atoms): 2.1 min (2×2×2 k-mesh, spin-polarised, light settings) and 3.0 min (3×3×3 k-mesh) on 32 vCPUs (Intel Xeon).", "The learned potential PET-OMat, finite-difference Hessian to precondition DFT's relaxation (36 atoms): 12 s on 4 vCPUs (AMD EPYC).", "VASP, PBE relaxation (36 atoms, 2×2×2 k-mesh, 3 steps): 6.1 min on 32 vCPUs (Intel Xeon).", "VASP, PBE single point with band energies (36 atoms, 18 k-points, bands at 61 k-points): 18 min on 32 vCPUs (AMD EPYC).", "Together these used 16 vCPU-hours."]}}